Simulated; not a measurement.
{"film": "amorphous InGaZnO₄ (cooled at 3 K/ps)", "defect": "an oxygen vacancy", "method": "Plane-wave PAW DFT in VASP 6.6.1, with the potentials In_d, Ga_d_GW, Zn, O and H, at 450 eV, in a periodic amorphous cell of about 72 metal atoms, made self-consistent at the one k-point (¼, ¼, ¼). Each run begins with a rough one in PBEsol, which in a charged cell gives a BRMIX warning, as it starts from neutral atoms. Every run is a single point at a structure that r²SCAN relaxed in our DFT code, in a cell that a learned potential had quenched. A defect's structure is a minimum from a search about one site. It needn't be the lowest there, nor its charge the stable one. The cell has one defect for about 100 O, and a uniform background cancels any charge. Its O are matched to the perfect film's by the least movement, which also names any vacant site, and a distance from the defect is from the nearest of that site and its H. r²SCAN and LAK are meta-GGAs, and HSE06 is a screened hybrid. A quadrupole coupling, as NMR sees it, is C_Q = eQV_zz/h, where V_zz is the largest principal value in size of the electric field gradient at the nucleus, with the atoms at rest and no spin. η is that tensor's asymmetry, from 0 to 1, and near 1 the sign of C_Q means little. Q is 2.85783 for ²H, −25.58 for ¹⁷O, 772 for ¹¹⁵In, 107 for ⁷¹Ga and 122 for ⁶⁷Zn, in mb (Pyykkö, Mol. Phys. 116, 1328, 2018), the last good to 8%. The cores are frozen, so their polarisation is left out. The atoms described are any H, any hydroxyl's O, the nearest metal to any H on metal and, where electrons are trapped, the nearby metal or pair of metals whose spheres gain most s electrons in r²SCAN. Beside an H, those must also match the metals that hold the electrons in our DFT code. If that leaves no O or no metal, the most changed one is added, which is that within 4 Å whose 1s level the defect moves most, up or down. In, Ga and Zn count as bonded to O within 2.65, 2.35 and 2.5 Å, and to H within 2.45, 2.2 and 2.25, and H to O within 1.3.", "film's_making": "The film is modelled by 8 cubic, periodic and stoichiometric cells of 168 atoms, with no surface and no hydrogen of their own. A learned potential cooled each from a melt, at 3 K/ps from 1,900 to 700 K, at no pressure. r²SCAN relaxed the cells to zero pressure, though a cube keeps a shear stress of about 1 GPa, and aged them: it put a vacancy (neutral, and +2) or a proton at each O, or a hydride beside each metal atom, relaxed, undid that and relaxed again, and kept any form that was over 0.04 eV lower with no O–O or metal–metal bond. A wider search can still find lower ones. A sputtered or ALD film isn't made so, and its structure may differ.", "known_errors": "Against PySCF's r²SCAN with all electrons in 11 small molecules, the gradients at In, Ga and Zn were on average 10 to 12% too small with the usual potentials, and 2 to 4% with semicore ones, which free the next s and p shells. With either they were about 4% too small at O, and 3% too large at H. In four cells of amorphous InGaZnO₄, semicore potentials raised In's by 10%, Ga's by 9% and Zn's by 4%. No value here is corrected for that. In five defects' cells with the usual potentials, a cutoff of 600 eV or four k-points moved an element's in r²SCAN by under 1% on average. No larger cell was tried, and no second code has repeated a film.", "lab_check": "Against seven measured couplings of Zn, Ga and O in crystalline oxides and hydroxides, r²SCAN's median miss was 20%, which misses our bar of 15%, LAK's 20% and HSE06's 18%. r²SCAN's were 20 to 26% too small at three Ga, 43% at the one Zn, and up to 17% too large at three O. With semicore potentials, which we tried afterwards, its median miss was 18%. We found none at In or H, or in a film.", "series": "Quadrupole couplings: oxygen vacancies in amorphous InGaZnO₄ (cooled at 3 K/ps)", "cell": {"name": "cell 5, site 112", "atoms_with_no_defect": "In24 Ga24 Zn24 O96", "side_Å": 12.88, "film's_density_g/cm³": 5.88}, "charge": "0", "metals_about_the_vacant_site_in_the_perfect_film": "In2GaZn", "atoms_within_4_Å_of_the_defect_or_described_below,_by_their_numbers_in_this_cell,_xyz_in_Å": "the vacant site: 0.00 0.00 0.00; Zn 62: 0.59 -1.36 0.34; In 2: -1.60 -0.01 0.97; Ga 41: 0.64 0.62 -1.86; O 104: 1.88 -0.43 -0.89; O 80: -1.09 2.10 1.19; O 112: 1.31 2.30 -1.04; O 117: -1.05 1.67 -2.07; In 1: 0.86 2.72 1.00; O 165: -0.32 -1.08 -2.83; O 97: 0.56 -3.05 -0.81; O 85: -0.54 0.18 3.16; O 130: 1.99 1.51 2.14; O 95: -3.29 0.19 -0.38; O 94: 0.75 -2.59 1.93; Ga 34: -2.87 1.33 -1.71; Ga 31: 1.23 0.57 3.50; O 143: -2.69 -1.57 2.28; Ga 38: 0.30 -2.80 -2.66; O 121: 1.20 0.90 -3.63; Zn 68: 3.81 -0.25 -1.02; In 6: -0.76 -1.94 3.39", "about_this_form": ["In r²SCAN this form's highest filled level lies 0.3 to 0.7 eV under the conduction edge. ", "The film doesn't go back once this defect is undone, so its changes include a lasting rearrangement."], "nuclei": [{"nucleus": "¹⁷O of atom 121", "is": "the most changed O within 4 Å", "neighbours_(and_how_many_O_each_metal_has)": "Ga at 1.88 Å (4 O), Ga at 1.88 Å (5 O), In at 2.07 Å (5 O)", "from_the_defect_Å": 3.93, "in_the_perfect_film": "Ga at 1.87 Å (4 O), Ga at 1.95 Å (6 O), In at 2.07 Å (5 O)", "moved_from_there_Å": 0.21, "in_the_perfect_film_in_r²SCAN": {"C_Q_MHz": 5.24, "η": 0.52}, "C_Q_MHz": {"r²SCAN": 5.45, "LAK": 5.02, "HSE06": 5.71}, "η": {"r²SCAN": 0.29, "LAK": 0.29, "HSE06": 0.29}}, {"nucleus": "¹¹⁵In of atom 2", "is": "a metal with a share of the trapped electrons", "neighbours": "O at 2.17, 2.18, 2.32, 2.37 and 2.44 Å; nearest metal Zn at 2.65 Å", "from_the_defect_Å": 1.87, "in_the_perfect_film": "O at 2.09, 2.14, 2.19, 2.19, 2.29 and 2.32 Å; nearest metal Zn at 2.93 Å", "moved_from_there_Å": 0.34, "s_electrons_gained_in_r²SCAN": 0.14, "in_the_perfect_film_in_r²SCAN": {"C_Q_MHz": 145, "η": 0.68}, "C_Q_MHz": {"r²SCAN": -235, "LAK": -249, "HSE06": -258}, "η": {"r²SCAN": 0.66, "LAK": 0.6, "HSE06": 0.61}}, {"nucleus": "⁶⁷Zn of atom 62", "is": "a metal with a share of the trapped electrons", "neighbours": "O at 2.01, 2.02 and 2.04 Å; nearest metal In at 2.65 Å", "from_the_defect_Å": 1.52, "in_the_perfect_film": "O at 1.96, 2.02, 2.03, 2.10 and 2.30 Å; nearest metal Zn at 2.76 Å", "moved_from_there_Å": 0.63, "s_electrons_gained_in_r²SCAN": 0.09, "in_the_perfect_film_in_r²SCAN": {"C_Q_MHz": -20.1, "η": 0.99}, "C_Q_MHz": {"r²SCAN": 20.9, "LAK": 21.6, "HSE06": 21.9}, "η": {"r²SCAN": 0.34, "LAK": 0.27, "HSE06": 0.3}}], "other_atoms_within_4_Å": {"columns": "the atom (and its neighbours), its distance from the defect in Å, C_Q in MHz in the perfect film in r²SCAN, the same here in r²SCAN, LAK and HSE06, and η here in r²SCAN", "rows": ["Ga 41 (5 O, was 6 O) 2.06 -7.5 -16.8 -17.0 -17.8 0.90", "O 104 (GaZn2, was Ga2Zn2) 2.13 3.42 6.01 5.65 6.17 0.60", "O 80 (In2Zn, was In2GaZn) 2.65 -2.66 2.94 2.74 -3.16 0.95", "O 112 (In3Ga) 2.85 -2.22 2.23 2.08 2.38 0.38", "O 117 (InGa2) 2.85 3.42 4.31 4.04 4.52 0.32", "In 1 (5 O) 3.02 193 -296 -293 -313 0.98", "O 165 (Ga3) 3.05 3.41 4.87 4.50 5.04 0.57", "O 97 (Ga2Zn2) 3.20 3.47 3.16 3.09 3.26 0.89", "O 85 (In2GaZn) 3.21 -3.53 3.80 3.62 4.06 0.65", "O 130 (InGaZn) 3.29 5.22 5.04 4.61 5.28 0.62", "O 95 (InGaZn) 3.31 5.03 4.50 4.17 4.69 0.19", "O 94 (In2Zn2) 3.32 3.20 2.90 2.78 3.03 0.77", "Ga 34 (4 O) 3.60 18.6 19.5 19.4 20.3 0.45", "Ga 31 (4 O) 3.76 -15.8 -12.1 -12.1 -12.4 0.94", "O 143 (In3Ga) 3.86 -2.76 -2.43 -2.30 -2.59 0.89", "Ga 38 (4 O) 3.87 -20.1 31.1 31.2 32.3 0.59", "Zn 68 (4 O) 3.95 27.1 -25.1 -25.6 -26.5 0.86", "In 6 (5 O) 3.98 388 338 335 357 0.32"]}, "run_times": ["r²SCAN ground state, with core levels and field gradients, in VASP, 2 runs (167 to 168 atoms): 863 to 1,006 s each on 16 vCPUs (AMD EPYC).", "LAK ground state, with core levels and field gradients, in VASP (167 atoms): 1,212 s on 16 vCPUs (AMD EPYC).", "HSE06 ground state, with core levels and field gradients, in VASP (167 atoms): 5,668 s on 16 vCPUs (Intel Xeon)."]}